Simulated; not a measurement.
{"formula": "ZnIn2TeS3", "space_group": "P2/m", "property": "band gap", "method": {"name": "HSE06, without phonons or spin–orbit coupling, but for the values that name the coupling", "program": "dft", "known_error": "In our tests on 150 semiconductors to which it gave 1 to 4 eV, HSE06 missed the measured gap by 0.3 eV on average, and was up to about 1 eV too narrow in ionic ones."}, "notes": ["The change that spin–orbit coupling makes to the gap is from HSE06 made self-consistent with it.", "In our tests on 16 gaps under 4 eV, HSE06 with the coupling was 0.2 eV narrower than measured on average, and it can be 1 eV narrower in an ionic crystal.", "Coordinates of k are in the reciprocal axes of the conventional cell."], "caution": "The crystal's structure or ground state is in some doubt; see the notes after the results.", "values": {"band_gap_eV": 1.65, "gap_type": "direct", "valence_top_at": "Γ", "conduction_bottom_at": "Γ", "least_direct_gap_eV": 1.65, "band_gap_with_spin_orbit_eV": 1.53, "least_direct_gap_with_spin_orbit_eV": 1.53}, "structure": {"cell": {"a": 6.845, "b": 4.012, "c": 13.492, "beta": 106.49}, "sites": [["Zn", "2m", 0.1824, 0, 0.7156], ["In", "1a", 0, 0, 0], ["In", "1e", 0.5, 0.5, 0], ["In", "2n", 0.3492, 0.5, 0.3003], ["Te", "2m", 0.2031, 0, 0.3965], ["S", "2m", 0.2736, 0, 0.898], ["S", "2n", 0.2227, 0.5, 0.1046], ["S", "2n", 0.2825, 0.5, 0.6571]], "relaxed_in": "r²SCAN+rVV10", "starting_structure": "a calculated one, made by putting other elements into a structure from the Materials Project or the Crystallography Open Database and relaxing it with the learned potential PET-OMat"}, "ground_state": {"method": "r²SCAN+rVV10", "program": "dft", "energy_above_hull_meV_per_atom": 44, "band_gap_eV": 1.27, "band_gap_with_spin_orbit_eV": 1.17, "magnetic_order": "none"}, "notes_on_the_results": {"notes": ["The valence bands are as high at the zone-boundary point k = (0, 0, 0.5), to within 0.01 eV.", "The remaining notes are on the crystal's structure and ground state.", "The crystal's relaxation moved far from the starting structure."]}, "run_times": {"this_property": ["HSE06 single point with band energies, 2 runs (14 atoms): 22 s (12 k-points, bands at 1 k-point) and 29 s (40 k-points, bands at 4 k-points) on 16 vCPUs (AMD EPYC).", "HSE06+SOC single point with band energies (14 atoms, 12 k-points, bands at 1 k-point): 1.9 min on 16 vCPUs (AMD EPYC).", "Together these used 43 vCPU-minutes."]}}